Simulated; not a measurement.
{"formula": "BaAgCu2Cl6", "space_group": "P-1", "property": "Bader charges", "method": {"name": "r²SCAN+U+rVV10 (U = 3 eV on Cu), with Bader's analysis of the density", "program": "our DFT code", "known_error": "In our tests on over 100 crystals, our DFT code's and VASP's mean charges of an element differed by 0.01 e in the median, and by about 0.3 e at most, in perchlorates, where our DFT code's match a calculation with all the electrons."}, "notes": ["Sites are numbered by element in the order of the structure's list, and are given only where an element's atoms differ by 0.05 e or more.", "A Bader charge is not an oxidation state: in a salt it's usually smaller, and in an alloy it also counts how the atoms share the space.", "Our own script averages the atoms' charges, and gives any maximum of the density on a bond between two like atoms of a non-metal or metalloid to those atoms.", "Electrons between the atoms, as in an electride, count as an atom's unless the density has a maximum there.", "The remaining notes are on the crystal's structure and ground state.", "r²SCAN+U+rVV10 can choose the wrong magnetic order, or give one to a crystal that really has none."], "caution": "The crystal's structure or ground state is in some doubt; see the notes after the results.", "structure": {"cell": {"a": 6.55, "b": 6.921, "c": 7.265, "alpha": 92.66, "beta": 113.43, "gamma": 115.25}, "sites": [["Ag", "1a", 0, 0, 0], ["Ba", "1g", 0, 0.5, 0.5], ["Cu", "2i", 0.4963, 0.2626, 0.7731], ["Cl", "2i", 0.1893, 0.7839, 0.2323], ["Cl", "2i", 0.1905, 0.956, 0.7664], ["Cl", "2i", 0.4542, 0.404, 0.2335]], "relaxed_in": "r²SCAN+U+rVV10 (U = 3 eV on Cu)", "starting_structure": "a calculated one from the Alexandria database"}, "values": {"mean_charges_e": {"Ag": 0.75, "Ba": 1.63, "Cu": 0.73, "Cl": -0.64}, "charges_of_unlike_sites_e": {"Cl1": -0.63, "Cl2": -0.62, "Cl3": -0.67}, "mean_basin_volumes_Å3": {"Ag": 17.8, "Ba": 27.7, "Cu": 17.1, "Cl": 30.7}}, "ground_state": {"method": "r²SCAN+U+rVV10", "program": "our DFT code", "energy_above_hull_meV_per_atom": 116, "magnetic_order": "ferromagnetic", "kind_of_order_is_decided_in_this_method": false}, "notes_on_the_results": {"notes": ["The remaining notes are on the crystal's structure and ground state.", "The crystal's relaxation began in space group R-3 with 10 atoms in the primitive cell, and didn't keep that symmetry.", "The magnetic order is undecided, since the lowest states are too close to rank with confidence.", "The crystal comes out as a metal with its U, which suits insulators: a U favours moments, and an order of charges or orbitals that would open a gap can be missed."]}, "run_times": {"this_property": ["Our DFT code, r²SCAN+U+rVV10 single point with Bader charges (20 atoms, 256 k-points, spin-polarised): 7.1 min on 16 vCPUs (Intel Xeon)."]}}